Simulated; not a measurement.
{"material": "monolayer SnS₂ on NiTe₂", "family": "contacts to monolayer semiconductors", "design": {"channel": "SnS2", "contact": "NiTe2", "face": null}, "system": "monolayer SnS₂ on NiTe₂", "channel": "SnS₂", "contact": "NiTe₂", "contact_structure": "1T", "contact_face": "(0001)", "method": "One unstrained sheet on a slab of the contact, relaxed in r²SCAN+rVV10 by our DFT code, with 0.1 eV of Gaussian smearing, from a structure that the learned potential PET-MAD had chosen and relaxed. The free sheet's HSE06 band edges, with spin–orbit shifts from r²SCAN in VASP, are placed by the electrostatic potential at the sheet's innermost atoms. The values are the cells' weighted mean.", "check_against_measurements": {"summary": "Against published spectra of 18 monolayers on clean conductors (such as those of Bruix et al.), hole barriers were 0.20 eV off (root mean square, and 0.64 at worst), and the change from one channel to another 0.13 eV off, while three monolayer transistors' electron barriers (Xing et al. and Liu et al.) were 0.16 to 0.63 eV under the calculated ones. The change from one contact to another is much less sure: in those spectra it was 0.23 eV off, no better than predicting no change (0.20), and in devices, mostly of thicker flakes that were calculated as one sheet, it was 0.34 eV off against 0.42, a gain that rests on one laboratory's series, with only 5 of 14 large calculated changes measured at half their size or more. One more measured contact gave no result, as its relaxation didn't settle. A later comparison, with one spectrum each of MoSSe, WSSe, PtTe₂, phosphorene, arsenene and PbI₂ (such as that of Sakano et al.), was worse: their hole barriers were 0.38 eV off (0.73 for phosphorene), and a change of channel 0.41 eV, against 0.73 for predicting none. Beyond those, only the dichalcogenides of Mo and W, PtSe₂, InSe and GaSe were compared. The other properties, the metallic compounds and most of the other contacts weren't.", "properties": {"electron barrier": {"bar": "missed, with an error of 0.23 eV in a change of contact in spectra, against 0.20 for predicting no change, though it met the bar in devices and, over all the spectra, for a change of channel", "least_change_taken_as_resolved": "0.45 eV"}, "hole barrier": {"bar": "missed, with an error of 0.23 eV in a change of contact in spectra, against 0.20 for predicting no change, though it met the bar in devices and, over all the spectra, for a change of channel", "least_change_taken_as_resolved": "0.45 eV"}}, "failed": {"a barrier's change between two contacts, against spectra": "an error in a change of 0.23 eV, against a bar of 0.40 and 0.20 for predicting no change, though it beat that against devices"}}, "limits": "This is an ideal, clean and static contact to an undoped sheet, unlike a metal that is evaporated straight onto one. The free sheet's edges are moved rigidly, which leaves out the contact's screening of the gap and the mixing of their states. Barriers read from transistors can be far lower. Only pure Fe, Co and Ni have spin, and no charge density wave is looked for, though a contact's free top layer can relax into one. The sheet can shift one thin slab's work function by up to about 0.3 eV.", "definitions": "The electron barrier is the sheet's conduction edge less the Fermi level, and the hole barrier the Fermi level less its valence edge. The spacing is between the two facing planes of atoms. The work of separation parts the two without letting either relax.", "free_sheet": {"structure": "1T", "lattice_A": [3.655, 3.655], "ionisation_energy_eV": 7.399, "electron_affinity_eV": 4.935}, "values": {"electron_barrier_eV": 0.276, "hole_barrier_eV": 2.188, "work_function_of_slab_underside_eV": 4.641, "vacuum_level_change_on_adding_sheet_eV": 0.576, "rigid_work_of_separation_J_per_m2": 0.272, "spacing_between_outer_planes_A": 3.351}, "cells": [{"contact_thickness": "2 layers", "contact_strains": [-0.012, -0.012], "area_A2": 150.42, "weight": 0.741, "values": {"electron_barrier_eV": 0.275, "hole_barrier_eV": 2.188, "work_function_of_slab_underside_eV": 4.635, "vacuum_level_change_on_adding_sheet_eV": 0.582, "rigid_work_of_separation_J_per_m2": 0.272, "spacing_between_outer_planes_A": 3.371}, "largest_force_eV_per_A": 0.012, "structure_from_learned_potential": {"cell_A": [[-3.655, 12.662, 0.0], [-9.138, -9.496, 0.0], [0.0, 0.0, 28.522]], "symbols": ["Sn", "S", "S", "Sn", "S", "S", "Sn", "S", "S", "Sn", "S", "S", "Sn", "S", "S", "Sn", "S", "S", "Sn", "S", "S", "Sn", "S", "S", "Sn", "S", "S", "Sn", "S", "S", "Sn", "S", "S", "Sn", "S", "S", "Sn", "S", "S", "Te", "Te", "Te", "Te", "Te", "Te", "Te", "Te", "Te", "Te", "Te", "Te", "Ni", "Ni", "Ni", "Ni", "Ni", "Ni", "Ni", "Ni", "Ni", "Ni", "Ni", "Ni", "Te", "Te", "Te", "Te", "Te", "Te", "Te", "Te", "Te", "Te", "Te", "Te", "Te", "Te", "Te", "Te", "Te", "Te", "Te", "Te", "Te", "Te", "Te", "Te", "Ni", "Ni", "Ni", "Ni", "Ni", "Ni", "Ni", "Ni", "Ni", "Ni", "Ni", "Ni", "Te", "Te", "Te", "Te", "Te", "Te", "Te", "Te", "Te", "Te", "Te", "Te"], "positions_A": [[-15.429, -0.533, 19.989], [-15.435, 1.571, 21.456], [-13.574, 0.541, 18.546], [-17.25, 2.618, 19.988], [-17.243, 4.729, 21.451], [-15.416, 3.678, 18.498], [-19.073, 5.779, 20.009], [-19.082, 7.906, 21.453], [-17.262, 6.84, 18.498], [-13.593, 2.638, 20.014], [-13.601, 4.75, 21.452], [-11.735, 3.673, 18.538], [-15.428, 5.791, 19.971], [-15.444, 7.891, 21.458], [-13.608, 6.857, 18.502], [-17.263, 8.957, 19.994], [-17.286, 11.064, 21.481], [-15.442, 10.047, 18.553], [-11.769, 5.796, 19.988], [-11.768, 7.89, 21.458], [-9.943, 6.835, 18.49], [-13.614, 8.953, 20.025], [-13.606, 11.048, 21.522], [-11.809, 10.011, 18.548], [-15.434, 12.129, 20.083], [-15.436, 14.253, 21.515], [-13.596, 13.17, 18.607], [-8.11, 5.789, 19.981], [-8.119, 7.898, 21.442], [-6.284, 6.859, 18.494], [-9.948, 8.948, 19.986], [-9.926, 11.041, 21.476], [-8.127, 10.009, 18.494], [-11.771, 12.11, 20.076], [-11.75, 14.236, 21.511], [-9.963, 13.143, 18.54], [-13.587, 15.29, 20.066], [-13.587, 17.422, 21.469], [-11.757, 16.309, 18.533], [-0.034, -0.013, 15.204], [-1.786, 6.314, 15.2], [-2.733, 2.641, 15.221], [-3.656, -1.032, 15.23], [-4.563, -4.74, 15.271], [-4.559, 8.939, 15.217], [-5.464, 5.271, 15.237], [-6.392, 1.629, 15.205], [-7.28, -2.074, 15.213], [-8.225, -5.805, 15.234], [-9.17, 4.234, 15.228], [-10.054, 0.535, 15.166], [-2.147, 0.531, 13.854], [-3.942, 6.844, 13.873], [-4.858, 3.184, 13.86], [-5.779, -0.499, 13.865], [-6.688, -4.22, 13.905], [-3.052, -3.165, 13.902], [-7.611, 5.814, 13.912], [-8.53, 2.136, 13.858], [-9.421, -1.585, 13.852], [-1.201, 4.206, 13.858], [-7.631, -7.916, 13.874], [-3.063, 10.543, 13.853], [-1.543, -1.587, 12.554], [-3.329, 4.752, 12.54], [-4.267, 1.077, 12.534], [-5.178, -2.628, 12.58], [-6.088, -6.328, 12.587], [-6.088, 7.39, 12.586], [-6.999, 3.721, 12.563], [-7.913, 0.022, 12.546], [-8.81, -3.7, 12.558], [-0.612, 2.102, 12.537], [-10.673, 2.642, 12.55], [-2.429, 8.435, 12.548], [0.0, 0.0, 9.676], [-1.828, 6.331, 9.676], [-2.741, 2.638, 9.676], [-3.655, -1.055, 9.676], [-4.569, -4.748, 9.676], [-4.569, 8.969, 9.676], [-5.483, 5.276, 9.676], [-6.397, 1.583, 9.676], [-7.31, -2.11, 9.676], [-8.224, -5.803, 9.676], [-9.138, 4.221, 9.676], [-10.052, 0.528, 9.676], [-2.132, 0.528, 8.36], [-3.96, 6.859, 8.36], [-4.874, 3.166, 8.36], [-5.787, -0.528, 8.36], [-6.701, -4.221, 8.36], [-3.046, -3.166, 8.36], [-7.615, 5.803, 8.36], [-8.529, 2.11, 8.36], [-9.443, -1.583, 8.36], [-1.218, 4.221, 8.36], [-7.615, -7.914, 8.36], [-3.046, 10.552, 8.36], [-1.523, -1.583, 7.0], [-3.351, 4.748, 7.0], [-4.264, 1.055, 7.0], [-5.178, -2.638, 7.0], [-6.092, -6.331, 7.0], [-6.092, 7.386, 7.0], [-7.006, 3.693, 7.0], [-7.92, 0.0, 7.0], [-8.833, -3.693, 7.0], [-0.609, 2.11, 7.0], [-10.661, 2.638, 7.0], [-2.437, 8.441, 7.0]]}, "structure_after_dft": {"cell_A": [[-3.655, 12.662, 0.0], [-9.138, -9.496, 0.0], [0.0, 0.0, 28.522]], "symbols": ["Sn", "S", "S", "Sn", "S", "S", "Sn", "S", "S", "Sn", "S", "S", "Sn", "S", "S", "Sn", "S", "S", "Sn", "S", "S", "Sn", "S", "S", "Sn", "S", "S", "Sn", "S", "S", "Sn", "S", "S", "Sn", "S", "S", "Sn", "S", "S", "Te", "Te", "Te", "Te", "Te", "Te", "Te", "Te", "Te", "Te", "Te", "Te", "Ni", "Ni", "Ni", "Ni", "Ni", "Ni", "Ni", "Ni", "Ni", "Ni", "Ni", "Ni", "Te", "Te", "Te", "Te", "Te", "Te", "Te", "Te", "Te", "Te", "Te", "Te", "Te", "Te", "Te", "Te", "Te", "Te", "Te", "Te", "Te", "Te", "Te", "Te", "Ni", "Ni", "Ni", "Ni", "Ni", "Ni", "Ni", "Ni", "Ni", "Ni", "Ni", "Ni", "Te", "Te", "Te", "Te", "Te", "Te", "Te", "Te", "Te", "Te", "Te", "Te"], "positions_A": [[-15.431, -0.539, 19.991], [-15.434, 1.569, 21.457], [-13.581, 0.532, 18.544], [-17.251, 2.616, 19.986], [-17.243, 4.728, 21.449], [-15.417, 3.673, 18.497], [-19.076, 5.779, 20.004], [-19.083, 7.905, 21.456], [-17.266, 6.839, 18.499], [-13.596, 2.633, 20.005], [-13.602, 4.746, 21.448], [-11.741, 3.676, 18.534], [-15.43, 5.788, 19.964], [-15.443, 7.887, 21.455], [-13.608, 6.858, 18.502], [-17.265, 8.954, 19.991], [-17.284, 11.06, 21.479], [-15.443, 10.039, 18.549], [-11.771, 5.794, 19.983], [-11.768, 7.887, 21.461], [-9.943, 6.841, 18.499], [-13.612, 8.95, 20.018], [-13.607, 11.046, 21.513], [-11.801, 10.01, 18.549], [-15.434, 12.125, 20.064], [-15.438, 14.248, 21.505], [-13.596, 13.17, 18.596], [-8.114, 5.788, 19.983], [-8.118, 7.895, 21.451], [-6.29, 6.853, 18.502], [-9.947, 8.947, 19.992], [-9.926, 11.042, 21.477], [-8.123, 10.003, 18.503], [-11.772, 12.109, 20.063], [-11.753, 14.236, 21.504], [-9.961, 13.144, 18.54], [-13.591, 15.289, 20.051], [-13.591, 17.419, 21.469], [-11.762, 16.316, 18.534], [-0.033, -0.016, 15.144], [-1.798, 6.314, 15.137], [-2.739, 2.637, 15.16], [-3.658, -1.033, 15.168], [-4.569, -4.744, 15.203], [-4.559, 8.944, 15.152], [-5.467, 5.264, 15.174], [-6.4, 1.615, 15.143], [-7.297, -2.079, 15.148], [-8.236, -5.81, 15.171], [-9.172, 4.22, 15.163], [-10.06, 0.528, 15.107], [-2.146, 0.53, 13.807], [-3.952, 6.845, 13.82], [-4.866, 3.175, 13.812], [-5.784, -0.508, 13.814], [-6.698, -4.22, 13.853], [-3.053, -3.165, 13.852], [-7.617, 5.807, 13.862], [-8.535, 2.125, 13.803], [-9.433, -1.585, 13.795], [-1.212, 4.209, 13.808], [-7.632, -7.917, 13.824], [-3.062, 10.545, 13.798], [-1.545, -1.587, 12.526], [-3.342, 4.745, 12.515], [-4.267, 1.067, 12.51], [-5.18, -2.638, 12.555], [-6.091, -6.33, 12.563], [-6.098, 7.386, 12.563], [-7.004, 3.713, 12.535], [-7.914, 0.011, 12.51], [-8.82, -3.705, 12.527], [-0.615, 2.103, 12.513], [-10.674, 2.643, 12.515], [-2.44, 8.432, 12.511], [0.0, 0.0, 9.703], [-1.828, 6.331, 9.703], [-2.741, 2.638, 9.703], [-3.655, -1.055, 9.703], [-4.569, -4.748, 9.703], [-4.569, 8.969, 9.703], [-5.483, 5.276, 9.703], [-6.397, 1.583, 9.703], [-7.31, -2.11, 9.703], [-8.224, -5.803, 9.703], [-9.138, 4.221, 9.703], [-10.052, 0.528, 9.703], [-2.132, 0.528, 8.405], [-3.96, 6.859, 8.405], [-4.874, 3.166, 8.405], [-5.787, -0.528, 8.405], [-6.701, -4.221, 8.405], [-3.046, -3.166, 8.405], [-7.615, 5.803, 8.405], [-8.529, 2.11, 8.405], [-9.443, -1.583, 8.405], [-1.218, 4.221, 8.405], [-7.615, -7.914, 8.405], [-3.046, 10.552, 8.405], [-1.523, -1.583, 7.062], [-3.351, 4.748, 7.062], [-4.264, 1.055, 7.062], [-5.178, -2.638, 7.062], [-6.092, -6.331, 7.062], [-6.092, 7.386, 7.062], [-7.006, 3.693, 7.062], [-7.92, 0.0, 7.062], [-8.833, -3.693, 7.062], [-0.609, 2.11, 7.062], [-10.661, 2.638, 7.062], [-2.437, 8.441, 7.062]]}}, {"contact_thickness": "2 layers", "contact_strains": [0.0344, 0.0344], "area_A2": 219.84, "weight": 0.259, "values": {"electron_barrier_eV": 0.278, "hole_barrier_eV": 2.185, "work_function_of_slab_underside_eV": 4.659, "vacuum_level_change_on_adding_sheet_eV": 0.559, "rigid_work_of_separation_J_per_m2": 0.274, "spacing_between_outer_planes_A": 3.295}, "largest_force_eV_per_A": 0.016, "structure_from_learned_potential": {"cell_A": [[-1.828, -15.827, 0.0], [12.793, -9.496, 0.0], [0.0, 0.0, 27.917]], "symbols": ["Sn", "S", "S", "Sn", "S", "S", "Sn", "S", "S", "Sn", "S", "S", "Sn", "S", "S", "Sn", "S", "S", "Sn", "S", "S", "Sn", "S", "S", "Sn", "S", "S", "Sn", "S", "S", "Sn", "S", "S", "Sn", "S", "S", "Sn", "S", "S", "Sn", "S", "S", "Sn", "S", "S", "Sn", "S", "S", "Sn", "S", "S", "Sn", "S", "S", "Sn", "S", "S", "Te", "Te", "Te", "Te", "Te", "Te", "Te", "Te", "Te", "Te", "Te", "Te", "Te", "Te", "Te", "Te", "Ni", "Ni", "Ni", "Ni", "Ni", "Ni", "Ni", "Ni", "Ni", "Ni", "Ni", "Ni", "Ni", "Ni", "Ni", "Ni", "Te", "Te", "Te", "Te", "Te", "Te", "Te", "Te", "Te", "Te", "Te", "Te", "Te", "Te", "Te", "Te", "Te", "Te", "Te", "Te", "Te", "Te", "Te", "Te", "Te", "Te", "Te", "Te", "Te", "Te", "Te", "Te", "Ni", "Ni", "Ni", "Ni", "Ni", "Ni", "Ni", "Ni", "Ni", "Ni", "Ni", "Ni", "Ni", "Ni", "Ni", "Ni", "Te", "Te", "Te", "Te", "Te", "Te", "Te", "Te", "Te", "Te", "Te", "Te", "Te", "Te", "Te", "Te"], "positions_A": [[9.003, -37.787, 19.436], [9.002, -35.687, 20.897], [10.855, -36.743, 17.959], [7.165, -34.634, 19.437], [7.162, -32.526, 20.917], [8.978, -33.573, 17.97], [5.343, -31.462, 19.452], [5.34, -29.348, 20.902], [7.192, -30.4, 17.994], [14.491, -40.971, 19.449], [14.492, -38.855, 20.906], [16.311, -39.912, 17.949], [12.662, -37.796, 19.467], [12.657, -35.678, 20.909], [14.485, -36.753, 17.952], [10.83, -34.629, 19.435], [10.839, -32.533, 20.912], [12.653, -33.576, 17.939], [9.005, -31.469, 19.489], [9.01, -29.34, 20.914], [10.824, -30.44, 17.965], [7.176, -28.287, 19.449], [7.179, -26.188, 20.903], [9.011, -27.25, 17.939], [5.339, -25.138, 19.451], [5.351, -23.029, 20.916], [7.153, -24.097, 17.952], [16.314, -37.798, 19.426], [16.305, -35.69, 20.899], [18.138, -36.737, 17.947], [14.474, -34.635, 19.441], [14.468, -32.521, 20.911], [16.294, -33.554, 17.982], [12.663, -31.468, 19.433], [12.655, -29.355, 20.891], [14.502, -30.401, 17.957], [10.829, -28.304, 19.429], [10.815, -26.19, 20.901], [12.642, -27.236, 17.949], [9.002, -25.136, 19.426], [8.999, -23.03, 20.897], [10.832, -24.057, 17.957], [7.183, -21.975, 19.446], [7.176, -19.854, 20.902], [9.002, -20.917, 17.943], [5.349, -18.8, 19.438], [5.344, -16.697, 20.91], [7.169, -17.731, 17.95], [16.311, -31.458, 19.479], [16.314, -29.342, 20.908], [18.157, -30.427, 17.977], [14.481, -28.295, 19.429], [14.485, -26.202, 20.908], [16.312, -27.252, 17.945], [12.646, -25.139, 19.467], [12.649, -23.019, 20.914], [14.474, -24.094, 17.992], [8.252, -19.002, 14.719], [5.04, -16.602, 14.739], [1.847, -14.212, 14.682], [-1.393, -11.867, 14.713], [8.672, -15.05, 14.687], [5.49, -12.648, 14.713], [2.29, -10.286, 14.73], [-0.888, -7.894, 14.712], [9.124, -11.074, 14.735], [5.973, -8.725, 14.701], [2.744, -6.322, 14.72], [-0.443, -3.93, 14.711], [9.621, -7.079, 14.726], [6.371, -4.73, 14.71], [3.207, -2.377, 14.716], [0.025, -0.022, 14.728], [9.608, -17.149, 13.461], [6.392, -14.769, 13.458], [3.21, -12.379, 13.449], [0.008, -10.02, 13.477], [10.054, -13.182, 13.479], [6.866, -10.818, 13.447], [3.663, -8.437, 13.484], [0.465, -6.055, 13.462], [10.516, -9.228, 13.505], [7.321, -6.848, 13.484], [4.109, -4.479, 13.452], [0.925, -2.105, 13.452], [9.144, -21.095, 13.44], [5.947, -18.72, 13.488], [2.752, -16.35, 13.478], [-0.456, -13.978, 13.474], [7.317, -16.879, 12.25], [4.113, -14.5, 12.235], [0.917, -12.126, 12.242], [10.524, -19.252, 12.228], [7.776, -12.926, 12.23], [4.582, -10.534, 12.23], [1.381, -8.17, 12.262], [10.972, -15.289, 12.24], [8.24, -8.958, 12.258], [5.036, -6.59, 12.247], [1.832, -4.212, 12.22], [11.425, -11.331, 12.264], [6.855, -20.826, 12.243], [3.666, -18.457, 12.255], [0.468, -16.081, 12.24], [10.054, -23.214, 12.249], [8.224, -18.993, 9.489], [5.026, -16.619, 9.489], [1.828, -14.245, 9.489], [-1.371, -11.871, 9.489], [8.681, -15.036, 9.489], [5.483, -12.662, 9.489], [2.284, -10.288, 9.489], [-0.914, -7.914, 9.489], [9.138, -11.079, 9.489], [5.94, -8.705, 9.489], [2.741, -6.331, 9.489], [-0.457, -3.957, 9.489], [9.595, -7.122, 9.489], [6.397, -4.748, 9.489], [3.198, -2.374, 9.489], [0.0, 0.0, 9.489], [9.595, -17.146, 8.262], [6.397, -14.772, 8.262], [3.198, -12.398, 8.262], [0.0, -10.024, 8.262], [10.052, -13.19, 8.262], [6.854, -10.816, 8.262], [3.655, -8.441, 8.262], [0.457, -6.067, 8.262], [10.509, -9.233, 8.262], [7.31, -6.859, 8.262], [4.112, -4.484, 8.262], [0.914, -2.11, 8.262], [9.138, -21.103, 8.262], [5.94, -18.729, 8.262], [2.741, -16.355, 8.262], [-0.457, -13.981, 8.262], [7.31, -16.883, 7.0], [4.112, -14.508, 7.0], [0.914, -12.134, 7.0], [10.509, -19.257, 7.0], [7.767, -12.926, 7.0], [4.569, -10.552, 7.0], [1.371, -8.178, 7.0], [10.966, -15.3, 7.0], [8.224, -8.969, 7.0], [5.026, -6.595, 7.0], [1.828, -4.221, 7.0], [11.422, -11.343, 7.0], [6.854, -20.84, 7.0], [3.655, -18.465, 7.0], [0.457, -16.091, 7.0], [10.052, -23.214, 7.0]]}, "structure_after_dft": {"cell_A": [[-1.828, -15.827, 0.0], [12.793, -9.496, 0.0], [0.0, 0.0, 27.917]], "symbols": ["Sn", "S", "S", "Sn", "S", "S", "Sn", "S", "S", "Sn", "S", "S", "Sn", "S", "S", "Sn", "S", "S", "Sn", "S", "S", "Sn", "S", "S", "Sn", "S", "S", "Sn", "S", "S", "Sn", "S", "S", "Sn", "S", "S", "Sn", "S", "S", "Sn", "S", "S", "Sn", "S", "S", "Sn", "S", "S", "Sn", "S", "S", "Sn", "S", "S", "Sn", "S", "S", "Te", "Te", "Te", "Te", "Te", "Te", "Te", "Te", "Te", "Te", "Te", "Te", "Te", "Te", "Te", "Te", "Ni", "Ni", "Ni", "Ni", "Ni", "Ni", "Ni", "Ni", "Ni", "Ni", "Ni", "Ni", "Ni", "Ni", "Ni", "Ni", "Te", "Te", "Te", "Te", "Te", "Te", "Te", "Te", "Te", "Te", "Te", "Te", "Te", "Te", "Te", "Te", "Te", "Te", "Te", "Te", "Te", "Te", "Te", "Te", "Te", "Te", "Te", "Te", "Te", "Te", "Te", "Te", "Ni", "Ni", "Ni", "Ni", "Ni", "Ni", "Ni", "Ni", "Ni", "Ni", "Ni", "Ni", "Ni", "Ni", "Ni", "Ni", "Te", "Te", "Te", "Te", "Te", "Te", "Te", "Te", "Te", "Te", "Te", "Te", "Te", "Te", "Te", "Te"], "positions_A": [[9.003, -37.789, 19.438], [9.004, -35.686, 20.901], [10.85, -36.735, 17.962], [7.164, -34.636, 19.436], [7.162, -32.525, 20.911], [8.981, -33.579, 17.968], [5.343, -31.464, 19.445], [5.342, -29.352, 20.903], [7.186, -30.397, 17.986], [14.489, -40.97, 19.448], [14.492, -38.857, 20.907], [16.313, -39.914, 17.951], [12.661, -37.796, 19.458], [12.657, -35.679, 20.912], [14.485, -36.75, 17.955], [10.828, -34.629, 19.437], [10.836, -32.534, 20.911], [12.655, -33.577, 17.952], [9.003, -31.47, 19.469], [9.009, -29.346, 20.913], [10.831, -30.437, 17.965], [7.175, -28.289, 19.448], [7.179, -26.19, 20.91], [9.009, -27.245, 17.953], [5.34, -25.138, 19.448], [5.35, -23.031, 20.915], [7.165, -24.099, 17.962], [16.313, -37.799, 19.428], [16.306, -35.69, 20.903], [18.138, -36.735, 17.95], [14.476, -34.635, 19.445], [14.471, -32.521, 20.914], [16.291, -33.561, 17.982], [12.663, -31.468, 19.437], [12.656, -29.356, 20.897], [14.499, -30.398, 17.958], [10.828, -28.306, 19.434], [10.816, -26.191, 20.91], [12.639, -27.238, 17.954], [9.001, -25.137, 19.438], [9.002, -23.032, 20.906], [10.827, -24.064, 17.965], [7.182, -21.977, 19.448], [7.175, -19.855, 20.906], [9.002, -20.92, 17.947], [5.346, -18.803, 19.442], [5.345, -16.698, 20.911], [7.162, -17.739, 17.955], [16.311, -31.46, 19.467], [16.316, -29.343, 20.91], [18.157, -30.421, 17.978], [14.481, -28.296, 19.431], [14.486, -26.201, 20.91], [16.312, -27.248, 17.952], [12.647, -25.138, 19.462], [12.652, -23.018, 20.914], [14.477, -24.094, 17.99], [8.249, -19.004, 14.677], [5.04, -16.6, 14.688], [1.843, -14.217, 14.634], [-1.393, -11.864, 14.669], [8.677, -15.042, 14.64], [5.494, -12.644, 14.678], [2.289, -10.286, 14.684], [-0.892, -7.892, 14.665], [9.125, -11.069, 14.685], [5.969, -8.717, 14.649], [2.748, -6.318, 14.674], [-0.443, -3.931, 14.665], [9.619, -7.081, 14.672], [6.375, -4.734, 14.655], [3.205, -2.375, 14.674], [0.022, -0.016, 14.673], [9.606, -17.147, 13.414], [6.397, -14.759, 13.414], [3.215, -12.38, 13.409], [0.006, -10.017, 13.427], [10.058, -13.176, 13.423], [6.864, -10.814, 13.403], [3.663, -8.434, 13.429], [0.47, -6.051, 13.414], [10.517, -9.222, 13.439], [7.324, -6.846, 13.418], [4.11, -4.474, 13.405], [0.928, -2.104, 13.407], [9.146, -21.091, 13.395], [5.951, -18.717, 13.433], [2.753, -16.349, 13.424], [-0.456, -13.971, 13.418], [7.316, -16.872, 12.193], [4.118, -14.498, 12.178], [0.926, -12.121, 12.182], [10.521, -19.253, 12.166], [7.775, -12.919, 12.168], [4.583, -10.537, 12.171], [1.379, -8.169, 12.207], [10.977, -15.291, 12.174], [8.237, -8.965, 12.189], [5.031, -6.584, 12.175], [1.834, -4.209, 12.157], [11.434, -11.329, 12.2], [6.866, -20.823, 12.172], [3.668, -18.458, 12.195], [0.466, -16.084, 12.173], [10.053, -23.204, 12.179], [8.224, -18.993, 9.551], [5.026, -16.619, 9.551], [1.828, -14.245, 9.551], [-1.371, -11.871, 9.551], [8.681, -15.036, 9.551], [5.483, -12.662, 9.551], [2.284, -10.288, 9.551], [-0.914, -7.914, 9.551], [9.138, -11.079, 9.551], [5.94, -8.705, 9.551], [2.741, -6.331, 9.551], [-0.457, -3.957, 9.551], [9.595, -7.122, 9.551], [6.397, -4.748, 9.551], [3.198, -2.374, 9.551], [0.0, 0.0, 9.551], [9.595, -17.146, 8.311], [6.397, -14.772, 8.311], [3.198, -12.398, 8.311], [0.0, -10.024, 8.311], [10.052, -13.19, 8.311], [6.854, -10.816, 8.311], [3.655, -8.441, 8.311], [0.457, -6.067, 8.311], [10.509, -9.233, 8.311], [7.31, -6.859, 8.311], [4.112, -4.484, 8.311], [0.914, -2.11, 8.311], [9.138, -21.103, 8.311], [5.94, -18.729, 8.311], [2.741, -16.355, 8.311], [-0.457, -13.981, 8.311], [7.31, -16.883, 7.05], [4.112, -14.508, 7.05], [0.914, -12.134, 7.05], [10.509, -19.257, 7.05], [7.767, -12.926, 7.05], [4.569, -10.552, 7.05], [1.371, -8.178, 7.05], [10.966, -15.3, 7.05], [8.224, -8.969, 7.05], [5.026, -6.595, 7.05], [1.828, -4.221, 7.05], [11.422, -11.343, 7.05], [6.854, -20.84, 7.05], [3.655, -18.465, 7.05], [0.457, -16.091, 7.05], [10.052, -23.214, 7.05]]}}], "notes_on_the_results": {"notes": ["in the slab's own method the sheet's conduction edge lies at +0.05 eV from the Fermi level, so with 0.1 eV of smearing electrons enter that band and hold the Fermi level there; the electron barrier uses HSE06's edge with its spin–orbit shift, which lies at +0.23 eV from that one"]}, "run_times": ["starting structure from the learned potential PET-MAD, 2 runs (111 to 153 atoms): 47 to 48 s each on 16 vCPUs (AMD EPYC).", "r²SCAN+rVV10 relaxation in our DFT code, 2 runs (111 to 153 atoms): 359 to 500 s each on 60 vCPUs (AMD EPYC).", "r²SCAN+rVV10 single point in our DFT code, 2 runs (111 to 153 atoms): 226 to 270 s each on 60 vCPUs (AMD EPYC).", "r²SCAN+rVV10 single points on the whole and its two parts in our DFT code, 2 runs (111 to 153 atoms): 187 to 343 s each on 60 vCPUs (AMD EPYC)."]}